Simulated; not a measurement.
{"formula": "Nb3Mn2Al3", "space_group": "Immm", "property": "altermagnetism and spin splitting", "method": {"name": "r²SCAN", "program": "dft", "known_error": "Its classing of a given order agreed with a second analysis for all 137 antiferromagnets in our tests, so it is as sure as the calculated order and structure."}, "notes": ["The remaining notes are on the crystal's structure and ground state.", "r²SCAN can give a metal moments that are too large, or that the real one lacks, and can choose the wrong order."], "structure": {"cell": {"a": 4.107, "b": 4.068, "c": 15.234}, "sites": [["Nb", "2a", 0, 0, 0], ["Nb", "4j", 0.5, 0, 0.3704], ["Mn", "4i", 0, 0, 0.249], ["Al", "2c", 0.5, 0.5, 0], ["Al", "4j", 0.5, 0, 0.1364]], "relaxed_in": "r²SCAN", "starting_structure": "a calculated one from the Alexandria database"}, "values": {"is_altermagnet": false, "largest_spin_moment_within_a_sphere_μB": 3.26}, "ground_state": {"method": "r²SCAN", "program": "dft", "energy_above_hull_meV_per_atom": 66, "magnetic_order": "antiferromagnetic"}, "notes_on_the_results": {"notes": ["In the calculated order, spins are parallel out to 6.49 Å, and opposed in all of the Mn–Mn pairs at 7.59 Å and in all at 7.65 Å. The real crystal's pattern can be another.", "It isn't an altermagnet, since a translation takes one spin's atoms to the other's, which makes the two spins' bands the same at every k-point. None of the orders that were searched is one."]}}